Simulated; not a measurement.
{"formula": "C4H4O2", "space_group": "P2_1", "property": "spin–orbit splittings at the band edges", "method": {"name": "r²SCAN with spin–orbit coupling", "program": "dft", "known_error": "In our tests on 11 semiconductors with no atom heavier than tellurium, r²SCAN's split-off energies were typically 5% under the measured ones (in Carrier and Wei, arXiv:cond-mat/0403409), while its gaps are usually too narrow, and its spin splittings have had only one test against measurement (Sakano et al., arXiv:1205.3005)."}, "notes": ["The bands, and so the gap, were made self-consistent with spin–orbit coupling, with no atom moved.", "Coordinates of k are in the reciprocal axes of the conventional cell.", "The remaining notes are on the crystal's structure and ground state.", "In a crystal of molecules, the gap in r²SCAN+rVV10 was typically 35 to 45% narrower than by G₀W₀ in our tests."], "caution": "The crystal's structure or ground state is in some doubt; see the notes after the results.", "values": {"r²SCAN_gap_without_the_coupling_eV": 3.89, "r²SCAN_gap_with_the_coupling_eV": 3.89, "valence_top_at": "near k = (0.08, 0, −0.33)", "conduction_bottom_at": "zone-boundary point k = (0, 0, 0.5)", "valence_spin_splitting_meV": 0, "conduction_spin_splitting_meV": 0, "conduction_spin_splitting_coefficient_α_eV_Å": "under 0.05"}, "structure": {"cell": {"a": 3.669, "b": 6.977, "c": 7.651, "beta": 102.18}, "sites": [["C", "2a", 0.057, 0, 0.4171], ["C", "2a", 0.1621, 0.1533, 0.312], ["C", "2a", 0.2522, 0.2824, 0.2249], ["C", "2a", 0.3588, 0.431, 0.1175], ["H", "2a", -0.0551, 0.0551, 0.5286], ["H", "2a", 0.1526, 0.4099, 0.6671], ["H", "2a", 0.298, 0.9101, 0.4721], ["H", "2a", 0.4137, 0.7039, 0.1016], ["O", "2a", 0.3289, 0.6047, 0.1806], ["O", "2a", 0.4706, 0.4009, 0.9794]], "relaxed_in": "r²SCAN+rVV10", "starting_structure": "a measured one from the Crystallography Open Database"}, "ground_state": {"method": "r²SCAN+rVV10", "program": "dft", "energy_above_hull_meV_per_atom": 358, "magnetic_order": "none"}, "notes_on_the_results": {"notes": ["Without the coupling, neither edge is a threefold level that lies clear of the other bands, so no split-off energy is given.", "Spins at the valence edge: the band's two branches lie within 1 meV of each other. The edge is a valley away from the k-points at which time reversal makes them meet, so it has no linear coefficient.", "Spins at the conduction edge: the band's two branches lie within 1 meV of each other. Near the zone-boundary point k = (0, 0, 0.5) they have no splitting that is linear in k, or one with a coefficient under 0.05 eV Å.", "The remaining notes are on the crystal's structure and ground state.", "Its volume ends 10% smaller than in the measured structure from which it began. The calculation leaves out thermal and zero-point expansion.", "Another structure of this formula, in space group P2_12_12_1, made of separate C₆H₆O₃ molecules, lies 154 meV per atom below the crystal."]}, "run_times": {"this_property": ["r²SCAN single point (20 atoms, 54 k-points): 9 s on 4 vCPUs (Intel Xeon).", "r²SCAN single point (20 atoms, 192 k-points): 10 s on 16 vCPUs (Intel Xeon).", "r²SCAN single point with band energies (20 atoms, 54 k-points, bands at 125 k-points): 7 s on 16 vCPUs (Intel Xeon).", "r²SCAN single point with band energies (20 atoms, 54 k-points, bands at 6 k-points): 20 s on 4 vCPUs (Intel Xeon).", "r²SCAN+SOC single point with band energies (20 atoms, 54 k-points, with a search for the band edges over many further k-points): 52 s on 16 vCPUs (Intel Xeon).", "Together these used 20 vCPU-minutes."]}}